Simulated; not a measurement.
{"formula": "BaCu(SO4)2", "space_group": "P-1", "property": "electronic permittivity and Born charges", "method": {"name": "HSE06 perturbation theory, with the ions held, on the structure from r²SCAN, in its magnetic order", "program": "dft", "known_error": "In our tests of HSE06 on 15 magnetic insulators, beside four in which it gave no value or didn't finish, the electronic permittivity was typically 6% from the measured one, and no crystal's mean error was much over 10%, except in two compounds of Eu, whose values were 20 and 51% too high."}, "notes": ["The indices and the reflectance, at normal incidence, hold well below the gap and above the vibrations, and the polarisability is by Clausius and Mossotti's relation. A single permittivity is a mean over directions, and the single index and the reflectance follow from the mean electronic permittivity. The principal indices are listed lowest first, and the birefringence is their spread.", "Tensors have x along a and y in the plane of a and b, and a Born tensor is that of the atom at its site's listed position, with a row for each direction of the field. An element's sites are numbered in the structure's order.", "The structure's stability wasn't tested in HSE06.", "The remaining notes are on the crystal's structure and ground state.", "r²SCAN can choose the wrong magnetic order, or give one to a crystal that really has none."], "caution": "Some of these results are doubtful; see the notes after them.", "structure": {"cell": {"a": 4.765, "b": 4.898, "c": 7.852, "alpha": 87.91, "beta": 72.66, "gamma": 61.83}, "sites": [["Ba", "1a", 0, 0, 0], ["Cu", "1g", 0, 0.5, 0.5], ["S", "2i", 0.4954, 0.2619, 0.7283], ["O", "2i", 0.1763, 0.7396, 0.3343], ["O", "2i", 0.2421, 0.5195, 0.6612], ["O", "2i", 0.3725, 0.3291, 0.9281], ["O", "2i", 0.4658, 0.0424, 0.3197]], "relaxed_in": "r²SCAN", "starting_structure": "a calculated one from the Alexandria database"}, "values": {"electronic_permittivity": 2.83, "refractive_index": 1.68, "principal_refractive_indices": [1.631, 1.695, 1.718], "birefringence": 0.087, "reflectance_below_the_gap": 0.065, "electronic_polarisability_Å3_per_formula_unit": 13.8, "electronic_permittivity_tensor": [[2.95, 0.03, 0], [0.03, 2.76, -0.11], [0, -0.11, 2.78]], "born_charges_e": [{"site": "Ba", "mean": 2.73, "tensor": [[2.81, -0.04, -0.07], [0.06, 2.78, -0.17], [-0.08, -0.07, 2.6]]}, {"site": "Cu", "mean": 2.41, "tensor": [[2.71, 0.37, -0.01], [-0.2, 2.17, -0.17], [0.03, -0.21, 2.37]]}, {"site": "S", "mean": 3.7, "tensor": [[3.98, -0.41, 0.04], [0.34, 3.57, -0.15], [-0.12, -0.27, 3.54]]}, {"site": "O1", "mean": -1.6, "tensor": [[-2.42, -0.18, 0.55], [-0.3, -1.07, 0.32], [0.62, 0.3, -1.32]]}, {"site": "O2", "mean": -1.56, "tensor": [[-1.7, 0.72, -0.57], [0.52, -1.67, 0.33], [-0.54, 0.41, -1.32]]}, {"site": "O3", "mean": -1.62, "tensor": [[-1.34, 0.05, -0.03], [-0.06, -1.32, 0.01], [-0.01, -0.05, -2.19]]}, {"site": "O4", "mean": -1.49, "tensor": [[-1.28, -0.34, 0.05], [-0.43, -2.0, -0.34], [0.08, -0.26, -1.2]]}]}, "ground_state": {"method": "r²SCAN", "program": "dft", "energy_above_hull_meV_per_atom": 28, "magnetic_order": "antiferromagnetic"}, "notes_on_the_results": {"notes": ["Where the gap without exact exchange is narrow or closed, as it is here, HSE06's electronic permittivity can be far off.", "The remaining notes are on the crystal's structure and ground state.", "The crystal's relaxation began in space group R-3 with 12 atoms in the primitive cell, and didn't keep that symmetry.", "Without a U, the gap in r²SCAN of a compound with moments on an open d shell can be several times too narrow."]}, "run_times": {"this_property": ["HSE06 single point (24 atoms, 36 k-points, spin-polarised): 78 s on 16 vCPUs (Intel Xeon).", "HSE06 DFPT permittivity and Born charges with their ground state (24 atoms, 36 k-points, further k-points of its own for the field's response, spin-polarised): 10 min on 32 vCPUs (Intel Xeon).", "Together these used 5.9 vCPU-hours."]}}